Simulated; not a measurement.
{"formula": "Cs2TeI6", "space_group": "Fm-3m", "property": "lattice thermal conductivity", "of": {"temperature_K": 600}, "method": {"name": "the phonons' Boltzmann equation with three-phonon, four-phonon and isotope scattering, and wave-like tunnelling between branches, on forces from r²SCAN+rVV10", "program": "The DFT code, phono3py 4.13 and FourPhonon 1.3, with our own scripts for the force constants", "known_error": "In our tests near 300 K, some in PBEsol, crystals that were too anharmonic for this method or had imaginary modes came out at 0.3 to 4 times the measured value."}, "notes": ["Wavevectors q are in the reciprocal axes of the conventional cell.", "The values leave out spin–orbit coupling.", "The remaining notes are on the crystal's structure and ground state.", "The gap of a halide in r²SCAN+rVV10 is typically 25 to 35% too narrow, by our tests.", "With spin–orbit coupling a gap in r²SCAN+rVV10 is usually too narrow, so it needn't be nearer the real one than the gap without."], "caution": "Some of these results are doubtful; see the notes after them.", "values": {"conductivity_W_per_m_K": null}, "structure": {"cell": {"a": 11.683}, "sites": [["Cs", "8c", 0.25, 0.25, 0.25], ["Te", "4a", 0, 0, 0], ["I", "24e", 0.252, 0, 0]], "relaxed_in": "r²SCAN+rVV10", "starting_structure": "a calculated one from the Materials Project"}, "ground_state": {"method": "r²SCAN+rVV10", "program": "dft", "energy_above_hull_meV_per_atom": 0, "magnetic_order": "none"}, "notes_on_the_results": {"notes": ["The conductivity isn't settled, since in displacements as large as thermal motion's at 600 K the cubic forces are 35.5% of the harmonic ones, and we trust force constants of the lattice at rest only up to 30%. The fitted force constants give no imaginary phonon.", "Its phonons' widths are on average 45.1% of their frequencies, counting none as over 100%, where we trust this perturbation theory only up to 8%. Without four-phonon scattering, whose calculated rates are unsure once they are so high, the mean width would be 22.2%. The solution itself came to 0.14 W/(m K), as a mean over directions. That and the figures below may be far off, and count as no values. In our tests, crystals that were too anharmonic mostly came out at 0.4 to 0.9 times their measured conductivities, but CuI at 4 times. The force constants were fitted to the forces in 56 randomly displaced supercells, with Born charges found by perturbation theory with r²SCAN.", "The heat capacity is 0.93 MJ/(m³ K). In displacements as large as classical thermal motion's, the cubic forces are 36% of the harmonic ones. The strongest bonds set that figure, which says little of a loosely held atom. Over all the modes, most of which carry little heat, the phonons' widths are on average 45.1% of their frequencies, and would be 22.2% without four-phonon scattering. Four-phonon collisions make 49% of the scattering of those that carry the heat.", "Half of the heat is carried by phonons below 64 cm⁻¹, and nine tenths below 170, in a spectrum that reaches 181 and whose widest gap runs from 73 to 109. Half is carried by free paths of over 0.79 nm, in modes that hold 4.4% of the heat capacity. Half is carried by phonons that are faster than 1.2 km/s, and half by those that live longer than 0.65 ps. These medians follow whichever modes still carry the heat, so more scattering can raise them.", "By frequency, in steps of 20 cm⁻¹ from zero, the shares of the heat are 23, 23, 3, 4, 0, 3, 1, 17 and 27%. By branch, counted from the lowest at each wavevector, the first 6 carry 10, 14, 7, 3, 3 and 9%, and the other 21 together 55%.", "These are the 8 modes with the largest shares of the heat on this mesh of 1,331 wavevectors, each with its number of equivalent wavevectors, its frequency, speed and lifetime, and their joint share: branch 27 at q = (8/11, 4/11, 2/11), ×48, 169 cm⁻¹, 1.8 km/s, 1.2 ps, 2.5%; branch 27 at q = (8/11, 6/11, 2/11), ×48, 170 cm⁻¹, 1.7 km/s, 1.2 ps, 2.3%; branch 2 at q = (1/11, 1/11, 1/11), ×8, 5 cm⁻¹, 1.1 km/s, 9.7 ps, 2.2%; branch 1 at q = (1/11, 1/11, 1/11), ×8, 5 cm⁻¹, 1.1 km/s, 9.7 ps, 2.2%; branch 27 at q = (7/11, 5/11, 1/11), ×48, 170 cm⁻¹, 1.4 km/s, 1.3 ps, 1.7%; branch 27 at q = (7/11, 3/11, 1/11), ×48, 168 cm⁻¹, 1.7 km/s, 0.73 ps, 1.4%; branch 27 at q = (9/11, 5/11, 1/11), ×48, 164 cm⁻¹, 1.7 km/s, 0.70 ps, 1.4%; branch 1 at q = (2/11, 2/11, 0), ×12, 7 cm⁻¹, 0.98 km/s, 6.5 ps, 1.4%. The modes nearest Γ also stand for the longer waves that the mesh misses, so their shares, and those of the lowest frequencies, depend on the mesh. The four-phonon rates are sampled at random, so the lifetime and share of a mode that is scattered mostly that way can be far off.", "It would be 64% higher without four-phonon scattering, the same with one isotope of each element, and the same by relaxation times, which treat every collision as resisting the flow. Tunnelling between modes gives 57% of it, or 0.08 W/(m K), which is left out of the shares of the heat above. In grains of 100 nm, whose walls scatter every phonon, it is 0.14 W/(m K), or 100% as much. That includes 0.08 W/(m K) of tunnelling, which was calculated again with the walls' scattering added to the modes' widths. Of the heat in those grains, tunnelling aside, half is carried below 64 cm⁻¹ and nine tenths below 170, and the lowest three branches carry 30%. Tunnelling isn't calculated again for the mean values without four-phonon scattering and with one isotope of each element, but is held at 0.08 W/(m K).", "By the fitted force constants, the lowest optical mode at Γ is 11 cm⁻¹, with 100% of its kinetic energy on I; and the lowest mode of the waves that double the cell, at X, is 12 cm⁻¹, moving the atoms mostly across the wavevector, with 100% of its kinetic energy on I. Under 40 cm⁻¹ the fit can be off by tens of cm⁻¹, and can hide a weak instability. A mode can be low because its atoms are heavy, so these shares needn't show which atom is held most loosely.", "At 600 K its phonons are strongly damped. Heat then also shifts their frequencies, which is left out, and can change the value by a third or more.", "A separate calculation of its harmonic spectrum, by frozen waves, found no imaginary mode at its own wavevectors."]}, "run_times": {"this_property": ["Drawing of randomly displaced supercells: 1 s on 4 vCPUs (Intel Xeon).", "r²SCAN+rVV10 single point, 30 runs: from 15 s (27 atoms, 4 k-points) to 2.0 min (45 atoms, 12 k-points) on 4 vCPUs, summing to 22 min.", "r²SCAN+rVV10 single point (45 atoms, 2×2×2 k-mesh): 3 s on one H100 GPU.", "r²SCAN+rVV10 single point, 29 runs: from 6 s (36 atoms, 4 k-points) to 26 s (45 atoms, 2×2×2 k-mesh) on 16 vCPUs, summing to 6.8 min.", "r²SCAN DFPT permittivity and Born charges with their ground state (9 atoms, 4×4×4 k-mesh, further k-points of its own for the field's response): 16 s on 16 vCPUs (Intel Xeon).", "phono3py and FourPhonon, phonon Boltzmann transport with three-phonon scattering and randomly sampled four-phonon processes, after a fit of force constants to given forces (9 atoms, 1,331 three-phonon q-points): 72 s on 16 vCPUs (AMD EPYC).", "Together these used 3.7 vCPU-hours and 3 s of an H100."]}}